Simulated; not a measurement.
{"formula": "NaLi2UCl6", "space_group": "R3", "property": "magnetic ground state among collinear orders", "method": {"name": "r²SCAN+U (U = 1 eV on uranium)", "program": "dft", "known_error": "On oxides and halides of Ce and uranium we have tested it on only two measured magnets, which are too few to give its error."}, "notes": ["The moments are spins alone, and a site's is that within a sphere whose radius is about 0.4 of its atom's shortest bond.", "The values with spin–orbit coupling rest on a further run, with no atom moved and the spins started along c. All the others leave it out. A small change in an actinide's spin doesn't show that the coupling matters little.", "The moments on uranium are the spins alone, without the orbital moment, which opposes the spin and is usually as large or larger. The real moments on uranium, and their order, may be quite different, or they may vanish.", "In our tests on UO₂, CeO₂ and CeF₃, the gap in r²SCAN+U was about 1 to 3 eV too narrow (against the measured gaps in Chen and Kaltsoyannis, J. Phys. Chem. C 126, 11426, 2022; Lukens et al., Chemical Science, 2023; and Itoh et al., Journal of Luminescence, 2009).", "With spin–orbit coupling a gap in r²SCAN+U is usually too narrow, so it needn't be nearer the real one than the gap without."], "caution": "Some of these results are doubtful; see the notes after them.", "values": {"magnetic_order": "ferromagnetic", "kind_of_order_is_decided_in_this_method": false, "net_moment_μB_per_formula_unit": 3.0, "magnetisation_T": 0.15, "site_moments_μB": {"U": 2.72}, "with_spin_orbit": {"sizes_of_spin_moments_μB": {"U": 2.61}, "net_spin_moment_μB_per_formula_unit": 2.9}, "without_it_on_the_same_k_points": {"sizes_of_spin_moments_μB": {"U": 2.72}, "net_spin_moment_μB_per_formula_unit": 3.0}, "list_of_orders": [{"order": "parallel spins", "energy_meV_per_magnetic_atom": 0}, {"order": "spins opposed in none of the U–U pairs at 6.75 Å and all at 7.22 Å", "energy_meV_per_magnetic_atom": 0.1}, {"order": "spins opposed in 2/3 of the U–U pairs at 6.75 Å and 1/3 at 7.22 Å", "energy_meV_per_magnetic_atom": 0.1}, {"order": "spins opposed in 2/3 of the U–U pairs at 6.75 Å and 2/3 at 7.22 Å", "energy_meV_per_magnetic_atom": 0.1}]}, "structure": {"cell": {"a": 6.747, "c": 18.225}, "sites": [["Na", "3a", 0, 0, 0], ["Li", "3a", 0, 0, 0.2044], ["Li", "3a", 0, 0, 0.7067], ["U", "3a", 0, 0, 0.5043], ["Cl", "9b", 0.0432, 0.3422, 0.7731], ["Cl", "9b", 0.047, 0.7052, 0.2729]], "relaxed_in": "r²SCAN+U (U = 1 eV on uranium)", "starting_structure": "a calculated one from the Alexandria database"}, "ground_state": {"method": "r²SCAN+U", "program": "dft", "energy_above_hull_meV_per_atom": 44}, "notes_on_the_results": {"notes": ["By their coarse meshes of k-points, the list's energies can be several meV off.", "The lowest orders that were compared lie within 1 meV per magnetic atom of each other, so in this method the crystal would order only below about 10 K, if at all, unless other pairs of spins couple more strongly.", "The magnetic order is undecided, since the lowest states are too close to rank with confidence. One of them has opposed spins and no net moment, and the values are for another.", "This is the lowest state found from five collinear starts. The list's distances and energies, per U, are from rougher runs with fewer k-points, on the structure relaxed from parallel spins. With the full k-points, and relaxed only where that promised a gain, the best other state lies 0.1 meV per U higher. The list leaves out the state without moments, which lies at +2694.", "The electrons with a U may settle in several states, and this is the lowest that a search found in this cell."]}}